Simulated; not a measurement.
{"formula": "RbLaP4O12", "space_group": "P2_1", "property": "electric field gradients and quadrupole couplings", "method": {"name": "r²SCAN", "program": "dft", "known_error": "In our tests on 74 crystals, 83 quadrupole couplings of various elements lay typically 10% from the measured ones, and within 25% four times in five, though small ones can be far off."}, "notes": ["The gradients are for atoms at rest. Vzz is the tensor's principal value of largest size. A coupling is the size of eQVzz/h, for the isotope's tabulated quadrupole moment Q (Stone, IAEA, INDC(NDS)-0833, 2021). A site's number counts its element's sites in the structure's order.", "The remaining notes are on the crystal's structure and ground state.", "The gap in r²SCAN is typically 20 to 30% too narrow, by our tests."], "values": {"sites": {"Rb": {"Vzz_1e21_V_per_m2": 5.78, "asymmetry": 0.48, "isotope": "87Rb", "quadrupole_coupling_size_MHz": 18.7, "highest_NQR_line_MHz": 9.69}, "La": {"Vzz_1e21_V_per_m2": -5.37, "asymmetry": 0.41, "Vzz_axis": "towards a neighbouring O", "isotope": "139La", "quadrupole_coupling_size_MHz": 26.7, "highest_NQR_line_MHz": 5.63}, "P1": {"Vzz_1e21_V_per_m2": -6.85, "asymmetry": 0.48}, "P2": {"Vzz_1e21_V_per_m2": -7.71, "asymmetry": 0.59}, "P3": {"Vzz_1e21_V_per_m2": -7.94, "asymmetry": 0.69}, "P4": {"Vzz_1e21_V_per_m2": -7.18, "asymmetry": 0.44}, "O1": {"Vzz_1e21_V_per_m2": 8.24, "asymmetry": 0.21, "isotope": "17O", "quadrupole_coupling_size_MHz": 5.1, "highest_NQR_line_MHz": 1.52}, "O2": {"Vzz_1e21_V_per_m2": 13.4, "asymmetry": 0.46, "isotope": "17O", "quadrupole_coupling_size_MHz": 8.29, "highest_NQR_line_MHz": 2.39}, "O3": {"Vzz_1e21_V_per_m2": 8.7, "asymmetry": 0.18, "isotope": "17O", "quadrupole_coupling_size_MHz": 5.39, "highest_NQR_line_MHz": 1.61}, "O4": {"Vzz_1e21_V_per_m2": 8.56, "asymmetry": 0.11, "isotope": "17O", "quadrupole_coupling_size_MHz": 5.3, "highest_NQR_line_MHz": 1.59}, "O5": {"Vzz_1e21_V_per_m2": 8.46, "asymmetry": 0.39, "isotope": "17O", "quadrupole_coupling_size_MHz": 5.24, "highest_NQR_line_MHz": 1.53}, "O6": {"Vzz_1e21_V_per_m2": 13.9, "asymmetry": 0.3, "isotope": "17O", "quadrupole_coupling_size_MHz": 8.61, "highest_NQR_line_MHz": 2.54}, "O7": {"Vzz_1e21_V_per_m2": 13.6, "asymmetry": 0.37, "isotope": "17O", "quadrupole_coupling_size_MHz": 8.4, "highest_NQR_line_MHz": 2.46}, "O8": {"Vzz_1e21_V_per_m2": 8.39, "asymmetry": 0.21, "isotope": "17O", "quadrupole_coupling_size_MHz": 5.19, "highest_NQR_line_MHz": 1.54}, "O9": {"Vzz_1e21_V_per_m2": 8.76, "asymmetry": 0.18, "isotope": "17O", "quadrupole_coupling_size_MHz": 5.42, "highest_NQR_line_MHz": 1.62}, "O10": {"Vzz_1e21_V_per_m2": 8.66, "asymmetry": 0.24, "isotope": "17O", "quadrupole_coupling_size_MHz": 5.36, "highest_NQR_line_MHz": 1.59}, "O11": {"Vzz_1e21_V_per_m2": 8.18, "asymmetry": 0.06, "isotope": "17O", "quadrupole_coupling_size_MHz": 5.07, "highest_NQR_line_MHz": 1.52}, "O12": {"Vzz_1e21_V_per_m2": 14.4, "asymmetry": 0.33, "isotope": "17O", "quadrupole_coupling_size_MHz": 8.93, "highest_NQR_line_MHz": 2.62}}}, "structure": {"cell": {"a": 7.395, "b": 8.552, "c": 8.199, "beta": 92.04}, "sites": [["Rb", "2a", 0.225, -0.0021, 0.2817], ["La", "2a", 0.2663, 0.7085, 0.7575], ["P", "2a", 0.0652, 0.0857, 0.8999], ["P", "2a", 0.1247, 0.4578, 0.3913], ["P", "2a", 0.3946, 0.2859, 0.8965], ["P", "2a", 0.4991, 0.5641, 0.3748], ["O", "2a", 0.0401, 0.305, 0.3482], ["O", "2a", 0.0441, 0.5918, 0.2719], ["O", "2a", 0.0621, 0.6191, 0.9675], ["O", "2a", 0.1163, 0.5167, 0.5615], ["O", "2a", 0.1803, 0.9443, 0.9234], ["O", "2a", 0.1874, 0.2371, 0.8703], ["O", "2a", 0.3303, 0.4514, 0.3378], ["O", "2a", 0.3352, 0.9649, 0.6199], ["O", "2a", 0.4101, 0.4457, 0.827], ["O", "2a", 0.4575, 0.2556, 0.0682], ["O", "2a", 0.4669, 0.6638, 0.5201], ["O", "2a", 0.491, 0.6679, 0.2128]], "relaxed_in": "r²SCAN", "starting_structure": "a guess, made by putting other elements into another crystal's structure, and relaxing or resizing it with learned potentials"}, "ground_state": {"method": "r²SCAN", "program": "dft", "energy_above_hull_meV_per_atom": 0, "magnetic_order": "none"}, "run_times": {"this_property": ["r²SCAN single point with electric field gradients (36 atoms, 90 k-points): 41 s on 16 vCPUs (Intel Xeon)."]}}